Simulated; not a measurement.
{"formula": "Ba3NiO5", "space_group": "I4/mcm", "property": "magnetic ordering temperature, exchange couplings and magnons", "method": {"name": "r²SCAN linear response, with a classical Monte Carlo", "program": "The DFT code and UppASD 6.0.2", "known_error": "For each of ten metals of 3d elements in our tests, it gave too high an ordering temperature, by a factor of up to two, and for SrFeO₃ by four."}, "notes": ["These values belong to the calculated collinear order, which may well not be the real one, and another order would have others.", "The spins are turned slightly, with all the electrons free to relax, and the energy is mapped on E = −Σ J e·e over pairs of unit vectors, so a positive J favours parallel spins.", "The response is on a k-mesh of 343 points, with 192 empty bands and a smearing of 0.1 eV.", "The response leaves out the U with which the crystal was relaxed.", "The model leaves out anisotropy, which can hold a collinear order against a small gain.", "The Curie–Weiss temperature is much rougher than an ordering temperature, and can have the wrong sign where couplings compete.", "A coupling's neighbours are the number of such pairs that an atom of its first site has, on average.", "An element's sites are numbered as they come in the structure.", "The remaining notes are on the crystal's structure and ground state.", "r²SCAN+U can choose the wrong magnetic order, or give one to a crystal that really has none."], "caution": "Some of these results are doubtful; see the notes after them.", "structure": {"cell": {"a": 7.257, "c": 11.617}, "sites": [["Ba", "4a", 0, 0, 0.25], ["Ba", "8h", 0.1741, 0.6741, 0], ["Ni", "4b", 0, 0.5, 0.25], ["O", "4c", 0, 0, 0], ["O", "16l", 0.1395, 0.6395, 0.3463]], "relaxed_in": "r²SCAN+U (U = 2.4 eV on Ni)", "starting_structure": "a calculated one from the Alexandria database"}, "values": {"curie_temperature_K": null, "mean_field_temperature_K": null, "curie_weiss_temperature_K": 82, "model_keeps_the_order": false, "magnon_bandwidth_meV": null, "mean_spins_with_what_they_induce_μB": {"Ni": 3.98}, "chief_couplings": [{"pair": "Ni–Ni", "distance_Å": 5.13, "neighbours": 4, "J_meV": 5.52}, {"pair": "Ni–Ni", "distance_Å": 5.81, "neighbours": 2, "J_meV": 1.28}, {"pair": "Ni–Ni", "distance_Å": 7.26, "neighbours": 4, "J_meV": 0.93}, {"pair": "Ni–Ni", "distance_Å": 7.75, "neighbours": 8, "J_meV": -1.05}]}, "ground_state": {"method": "r²SCAN+U", "program": "dft", "energy_above_hull_meV_per_atom": 68, "magnetic_order": "ferromagnetic"}, "notes_on_the_results": {"notes": ["An oxide or a halide without a gap is often a false metal, whose couplings can be far from the real crystal's.", "In this calculation it is a metal. The moments on O1 (0.22 μB) and O2 (0.38 μB) count as induced, and not as spins.", "All of one atom's couplings add up to: Ni +21.3 meV. The model fades them out between 7 and 14 Å, and each sum is of the faded ones, though the chief couplings are given whole.", "Cooled in UppASD, the model ends in another collinear order, 5.0 meV per spin below this order. That gain is 31.9% of the cooled state's energy. In that state the Ni–Ni pairs at 5.81 Å that are parallel in this order have a mean cosine of −1.00, and the Ni–Ni pairs at 7.75 Å that are parallel in this order have a mean cosine of −1.00.", "In a classical Monte Carlo (UppASD) the cooled state orders at 90 K, against 121 K in mean field. Since that state isn't the collinear order that was calculated, neither of its temperatures is given as a value. Couplings from small turns may not hold so far from the calculated order, so they suggest only that turning some spins would lower it.", "The remaining notes are on the crystal's structure and ground state.", "A distortion to a lower symmetry strains the crystal by up to 0.6% and shifts atoms by up to 0.01 Å, which is averaged out in the structure that is given.", "The crystal comes out as a metal with its U, which suits insulators: a U favours moments, and an order of charges or orbitals that would open a gap can be missed."]}, "run_times": {"this_property": ["r²SCAN single point (18 atoms, 4×4×4 k-mesh, spin-polarised, light settings): 52 s on 4 vCPUs (AMD EPYC).", "r²SCAN single point with exchange couplings (18 atoms, 7×7×7 k-mesh, spin-polarised): 17 min on 16 vCPUs (AMD EPYC).", "UppASD, classical Heisenberg Monte Carlo temperature scan with the model's ground state (2 spins and 80 couplings per cell, supercells of some thousands of spins): 29 s on 16 vCPUs (Intel Xeon).", "Together these used 4.8 vCPU-hours."]}}